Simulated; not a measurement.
{"formula": "CsK3Br4", "space_group": "Cmmm", "property": "band gap", "method": {"name": "HSE06, without phonons or spin–orbit coupling, but for the values that name the coupling", "program": "dft"}, "notes": ["The change that spin–orbit coupling makes to the gap is from HSE06 made self-consistent with it."], "structure": {"cell": {"a": 9.562, "b": 13.461, "c": 4.733}, "sites": [["Cs", "2a", 0, 0, 0], ["K", "2b", 0.5, 0, 0], ["K", "4f", 0.25, 0.25, 0.5], ["Br", "4h", 0.2697, 0, 0.5], ["Br", "4i", 0, 0.2594, 0]], "relaxed_in": "r²SCAN+rVV10", "starting_structure": "a calculated one from the Alexandria database"}, "values": {"band_gap_eV": 5.51, "gap_type": "direct", "valence_top_at": "Γ", "conduction_bottom_at": "Γ", "least_direct_gap_eV": 5.51, "band_gap_with_spin_orbit_eV": 5.35, "least_direct_gap_with_spin_orbit_eV": 5.35}, "ground_state": {"method": "r²SCAN+rVV10", "program": "dft", "energy_above_hull_meV_per_atom": 27, "band_gap_eV": 4.86, "magnetic_order": "none"}, "notes_on_the_results": {"on_the_method": {"known_error": "In our tests on ten ionic halides to which it gave 4 to 6 eV, HSE06 was 1.1 to 2.6 eV narrower than the measured band gap."}}, "run_times": {"this_property": ["HSE06 single point with band energies (8 atoms, 16 k-points, bands at 1 k-point): 4 s on 16 vCPUs (AMD EPYC).", "r²SCAN+SOC single point with band energies (8 atoms, 24 k-points, with a search for the band edges over many further k-points): 10 s on 16 vCPUs (Intel Xeon).", "HSE06+SOC single point (8 atoms, 16 k-points): 48 s on 16 vCPUs (Intel Xeon).", "r²SCAN single point, 2 runs (8 atoms): 7 s (32 k-points) and 11 s (120 k-points) on 4 vCPUs (Intel Xeon).", "r²SCAN single point with band energies, 2 runs (8 atoms, 32 k-points): 11 s (bands at 4 k-points) and 19 s (bands at 64 k-points) on 4 vCPUs (Intel Xeon).", "Together these used 20 vCPU-minutes."]}}